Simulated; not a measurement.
{"formula": "Sr2Ca2Cu3GaO9", "space_group": "Ima2", "property": "Bader charges", "method": {"name": "r²SCAN, with Bader's analysis of the density", "program": "our DFT code", "known_error": "In our tests on over 100 crystals, our DFT code's and VASP's mean charges of an element differed by 0.01 e in the median, and by about 0.3 e at most, in perchlorates, where our DFT code's match a calculation with all the electrons."}, "notes": ["Sites are numbered by element in the order of the structure's list, and are given only where an element's atoms differ by 0.05 e or more.", "A Bader charge is not an oxidation state: in a salt it's usually smaller, and in an alloy it also counts how the atoms share the space.", "Our own script averages the atoms' charges, and gives any maximum of the density on a bond between two like atoms of a non-metal or metalloid to those atoms.", "Electrons between the atoms, as in an electride, count as an atom's unless the density has a maximum there.", "The remaining notes are on the crystal's structure and ground state.", "Without a U, r²SCAN can turn an insulating oxide or halide with moments into a metal.", "r²SCAN can give a metal moments that are too large, or that the real one lacks, and can choose the wrong order."], "caution": "The crystal's structure or ground state is in some doubt; see the notes after the results.", "values": {"mean_charges_e": {"Sr": 1.61, "Ca": 1.58, "Cu": 1.12, "Ga": 1.84, "O": -1.28}, "charges_of_unlike_sites_e": {"Cu1": 1.05, "Cu2": 1.15, "O1": -1.4, "O2": -1.24, "O3": -1.22, "O4": -1.22, "O5": -1.4}, "mean_basin_volumes_Å3": {"Sr": 16.0, "Ca": 11.0, "Cu": 10.0, "Ga": 9.7, "O": 13.1}}, "structure": {"cell": {"a": 29.497, "b": 5.39, "c": 5.332}, "sites": [["Sr", "8c", 0.172, 0.0117, 0], ["Ca", "8c", 0.0556, 0.5011, 0.4988], ["Cu", "4a", 0, 0, 0.4989], ["Cu", "8c", 0.1117, 0.5001, 0.9982], ["Ga", "4b", 0.25, 0.5707, 0.0448], ["O", "4b", 0.25, 0.6112, 0.3973], ["O", "8c", 0.0005, 0.75, 0.2489], ["O", "8c", 0.105, 0.2487, 0.7493], ["O", "8c", 0.1072, 0.75, 0.7481], ["O", "8c", 0.192, 0.0362, 0.4802]], "relaxed_in": "r²SCAN", "starting_structure": "a calculated one from the Materials Project"}, "ground_state": {"method": "r²SCAN", "program": "our DFT code", "energy_above_hull_meV_per_atom": 15, "magnetic_order": "antiferromagnetic", "kind_of_order_is_decided_in_this_method": false}, "notes_on_the_results": {"notes": ["The remaining notes are on the crystal's structure and ground state.", "The magnetic order is undecided, since the lowest states are too close to rank with confidence."]}, "run_times": {"this_property": ["Our DFT code, r²SCAN single point with Bader charges (34 atoms, 200 k-points, spin-polarised): 6.9 min on 16 vCPUs (Intel Xeon)."]}}